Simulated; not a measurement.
{"material": "amorphous SiO₂/largely crystalline HfO₂ with an oxide layer of 75% Ca and 25% La", "family": "dipole layers between amorphous silica and largely crystalline hafnia", "design": {"dopant": "La", "codopant": "Ca", "share": 75}, "added_cations_1e14_per_cm2": {"Ca": 5.44, "La": 1.81}, "method": "Learned potentials made this structure. NEP89 quenched the two films, and PET-MAD relaxed them, and then, with every mass set to 25 u, melted the middle of the stack at 5000 K, held it at 3200 K for 4.5 ps, cooled it to 1400 K in 9 ps and then to 100 K, and relaxed it. r²SCAN at 500 eV (PAW, Γ point, dipole correction) then relaxed it for up to 12 steps, towards 0.12 eV/Å. Atoms tagged 0 stayed where the potentials put them, and those tagged 2 moved as one body. The undoped stacks' and crystalline oxides' values were calculated beforehand in the DFT code, with the same PAW files. A threshold shift is the vacuum step of a blank, which is the same stack with a layer of HfO₂, less this stack's.", "check_against_measurements": "This method missed its check: for six elements, differences between mean shifts were 0.32 V off, where 0.25 was allowed and predicting no change gives 0.44. That supports a large change's direction, and not its size. The other quantities are unchecked. No measured shift was compared for Ca.", "limits": "There is no silicon channel, gate metal or fixed charge, and the layer was put at the interface by hand. The potentials have no explicit long-range electrostatics. PET-MAD's energies favour large dipoles more than r²SCAN's do, so it probably exaggerates differences between layers. The slab's free faces can set its gap. The melt's height is fixed by an assumed volume for each oxide, which the added thickness mostly repeats.", "note": "This is one small glass. Its step scatters from glass to glass by 0.6 to 1.2 V, depending on the layer, so only the mean of many is a prediction. A state's shares are as the DFT code divides it among the atoms, and another division would give other shares.", "zero_of_the_shifts": "The blank only adds HfO₂ to HfO₂, which should shift nothing, yet its vacuum step lies 0.26 ± 0.05 V from that of the stack with no layer, for an unknown cause. So the zero of these shifts is unsure by about that much, and those from the blank were mostly more negative than the measured ones.", "threshold_shift_of_all_cells_V": {"mean": -0.811, "standard_error": 0.077, "cells": 128, "mean_from_the_stack_with_no_layer": -0.547}, "r2SCAN": {"vacuum_step_hafnia_less_silica_eV": 0.299, "slab_gap_eV": 3.808, "highest_filled_state_shares": {"O": 0.96, "Si": 0.0, "Hf": 0.04, "La": 0.0, "Ca": 0.0}, "lowest_empty_state_shares": {"O": 0.68, "Si": 0.18, "Hf": 0.01, "La": 0.02, "Ca": 0.12}, "threshold_shift_V": -1.665, "largest_force_left_eV_per_angstrom": 0.117, "dopants": {"Ca": {"effective_coordination_number": 4.13, "oxygen_bond_angstrom": 2.323, "share_of_its_oxygens_on_Si": 0.65, "share_of_its_oxygens_on_Hf": 0.4}, "La": {"effective_coordination_number": 5.23, "oxygen_bond_angstrom": 2.441, "share_of_its_oxygens_on_Si": 0.62, "share_of_its_oxygens_on_Hf": 0.46}}, "Si_O_Si_bridges": 39, "oxygens_on_one_Si": 18, "O_O_bonds": 0}, "structure_from_the_learned_potentials": {"cell_angstrom": [10.5, 10.5, 29.0], "elements": "O O O O O Si Si O Si Si Si Si O O O O O O Si O O O Si O Si Si O Si Si O O O O O O Si O O O O Si O O O O Si Si Si O O O Si Si Si O O O O O O O Si O O O Si O O Si Si O O Hf O O O Hf Hf O O O O Hf O O Hf O O Hf O Hf O O O Hf O O O O O Hf Hf O O O O O O O Hf O O O O O O O Hf Hf Hf Hf O O O O O Hf O O Hf Hf O O Hf Hf O O Hf Hf O Hf Hf O O O La O O O La O O Ca Ca Ca Ca Ca O O O Ca", "tags": "00011101110100101100001110110011101000110001010010101100001001111000111112211211212111211122221112222112222221121112112221112222221211211211122111111111111111111", "positions_angstrom": [[0.65, 7.372, 8.743], [7.923, 1.244, 8.972], [8.606, 9.774, 5.959], [2.547, 10.377, 15.741], [3.23, 0.396, 10.757], [7.914, 6.617, 10.098], [7.054, 9.508, 6.402], [6.926, 6.677, 11.356], [8.016, 2.87, 9.344], [5.873, 6.122, 12.494], [3.577, 5.791, 7.334], [1.817, 3.54, 15.59], [9.646, 9.429, 8.267], [1.666, 3.479, 5.407], [8.915, 7.876, 10.245], [0.365, 2.667, 7.505], [7.106, 1.091, 14.864], [4.802, 10.002, 12.526], [6.63, 6.561, 7.137], [2.725, 1.775, 7.029], [2.504, 6.864, 6.735], [7.392, 6.573, 8.582], [1.437, 0.012, 16.925], [1.009, 1.519, 11.527], [6.046, 3.223, 11.671], [6.426, 0.661, 8.709], [5.771, 0.329, 10.139], [9.919, 4.39, 10.82], [10.016, 9.482, 6.699], [9.395, 3.806, 5.634], [9.269, 2.876, 10.406], [8.695, 5.232, 10.21], [6.912, 8.804, 13.496], [0.58, 0.2, 6.516], [7.242, 2.757, 12.654], [1.262, 1.297, 7.518], [8.175, 3.65, 7.947], [7.003, 2.709, 5.708], [6.635, 3.206, 10.134], [2.653, 2.974, 10.036], [0.353, 3.848, 6.358], [1.536, 0.612, 8.947], [5.041, 6.431, 7.426], [4.863, 2.113, 11.819], [3.737, 4.37, 6.588], [5.297, 8.677, 13.398], [5.783, 1.675, 6.017], [3.136, 2.977, 6.023], [5.369, 4.674, 11.902], [4.432, 2.27, 5.29], [0.089, 0.819, 16.466], [7.929, 3.869, 6.361], [2.258, 4.607, 9.977], [2.056, 1.44, 10.314], [6.676, 9.743, 7.975], [6.801, 7.912, 6.232], [5.627, 1.62, 7.652], [6.175, 0.134, 5.575], [4.764, 7.393, 12.442], [0.434, 5.36, 6.975], [0.163, 8.031, 6.282], [10.239, 8.492, 9.495], [0.526, 9.191, 10.682], [5.653, 3.177, 14.687], [4.536, 8.639, 14.793], [0.928, 6.899, 7.188], [2.892, 5.455, 8.765], [7.207, 5.324, 6.25], [4.715, 0.58, 11.343], [7.128, 2.641, 14.327], [0.651, 4.528, 9.786], [8.441, 3.438, 14.85], [9.006, 4.591, 16.359], [1.602, 0.153, 21.697], [10.346, 8.258, 23.707], [8.977, 8.983, 18.402], [6.738, 8.214, 18.089], [3.35, 1.569, 22.18], [4.904, 9.339, 18.131], [8.443, 1.484, 17.991], [6.851, 0.2, 23.652], [10.174, 1.341, 19.926], [10.348, 6.818, 22.184], [1.51, 8.237, 13.51], [1.852, 1.056, 18.112], [8.48, 5.495, 19.568], [5.098, 7.932, 21.893], [6.843, 9.442, 19.729], [10.468, 2.208, 18.114], [7.019, 4.134, 16.91], [5.099, 9.406, 23.282], [8.61, 5.404, 21.698], [3.349, 0.2, 23.653], [8.596, 7.93, 21.896], [3.256, 2.575, 18.464], [3.63, 1.423, 20.066], [1.051, 6.446, 17.695], [6.845, 8.258, 23.71], [5.098, 2.684, 21.89], [6.85, 5.449, 23.652], [5.099, 4.155, 23.281], [1.533, 5.624, 19.397], [10.294, 4.832, 12.296], [10.352, 5.449, 23.657], [3.349, 5.451, 23.655], [3.35, 8.26, 23.708], [8.61, 0.152, 21.698], [1.601, 5.403, 21.698], [10.351, 0.198, 23.655], [8.087, 9.833, 14.732], [9.241, 3.94, 18.425], [8.599, 2.681, 21.895], [6.896, 6.781, 20.012], [8.41, 6.48, 17.767], [1.553, 2.502, 14.362], [1.598, 7.931, 21.897], [0.398, 3.611, 16.466], [10.017, 7.726, 17.098], [3.347, 6.82, 22.182], [6.846, 6.82, 22.184], [1.599, 9.405, 23.283], [4.513, 4.134, 18.454], [6.838, 4.238, 19.723], [1.166, 8.971, 17.31], [5.104, 0.157, 21.697], [10.351, 3.008, 23.705], [8.599, 9.404, 23.282], [6.847, 3.01, 23.706], [1.602, 2.681, 21.893], [1.601, 4.154, 23.282], [8.554, 0.088, 19.55], [3.351, 3.009, 23.707], [9.678, 8.736, 15.329], [5.189, 5.648, 19.509], [6.848, 1.571, 22.182], [10.286, 6.366, 20.064], [9.334, 0.049, 13.24], [8.602, 4.155, 23.282], [5.2, 0.181, 19.56], [6.867, 1.423, 20.042], [6.887, 2.781, 18.354], [10.35, 1.568, 22.181], [5.1, 5.405, 21.696], [1.578, 3.632, 18.989], [5.241, 1.58, 17.95], [1.006, 0.27, 13.843], [7.027, 9.206, 16.395], [2.37, 4.951, 14.944], [6.258, 5.961, 14.021], [5.025, 4.924, 15.854], [5.477, 6.62, 17.762], [3.324, 6.399, 19.963], [9.494, 0.556, 11.089], [10.029, 7.073, 13.605], [2.446, 7.8, 11.576], [1.87, 4.078, 12.864], [5.003, 0.004, 16.13], [2.592, 5.467, 11.286], [3.062, 3.011, 16.491], [9.792, 6.187, 15.574], [2.529, 7.96, 15.537]]}, "structure_after_r2SCAN": {"cell_angstrom": [10.5, 10.5, 29.0], "elements": "O O O O O Si Si O Si Si Si Si O O O O O O Si O O O Si O Si Si O Si Si O O O O O O Si O O O O Si O O O O Si Si Si O O O Si Si Si O O O O O O O Si O O O Si O O Si Si O O Hf O O O Hf Hf O O O O Hf O O Hf O O Hf O Hf O O O Hf O O O O O Hf Hf O O O O O O O Hf O O O O O O O Hf Hf Hf Hf O O O O O Hf O O Hf Hf O O Hf Hf O O Hf Hf O Hf Hf O O O La O O O La O O Ca Ca Ca Ca Ca O O O Ca", "tags": "00011101110100101100001110110011101000110001010010101100001001111000111112211211212111211122221112222112222221121112112221112222221211211211122111111111111111111", "positions_angstrom": [[0.65, 7.372, 8.743], [7.923, 1.244, 8.972], [8.606, 9.774, 5.959], [2.681, 10.166, 15.644], [3.222, 0.341, 10.775], [7.98, 6.596, 10.075], [7.054, 9.508, 6.402], [7.034, 6.527, 11.357], [8.014, 2.861, 9.335], [5.965, 6.011, 12.491], [3.577, 5.791, 7.334], [1.964, 3.328, 15.479], [9.646, 9.429, 8.267], [1.666, 3.479, 5.407], [8.926, 7.892, 10.236], [0.365, 2.667, 7.505], [7.216, 0.905, 14.806], [4.836, 9.885, 12.468], [6.63, 6.561, 7.137], [2.725, 1.775, 7.029], [2.504, 6.864, 6.735], [7.392, 6.573, 8.582], [1.562, -0.198, 16.813], [1.047, 1.587, 11.496], [6.094, 3.106, 11.682], [6.426, 0.661, 8.709], [5.756, 0.293, 10.114], [9.988, 4.349, 10.758], [10.016, 9.482, 6.699], [9.395, 3.806, 5.634], [9.282, 2.872, 10.367], [8.854, 5.263, 10.091], [6.996, 8.717, 13.373], [0.58, 0.2, 6.516], [7.345, 2.502, 12.53], [1.262, 1.297, 7.518], [8.175, 3.65, 7.947], [7.003, 2.709, 5.708], [6.635, 3.187, 10.12], [2.765, 2.909, 9.971], [0.353, 3.848, 6.358], [1.536, 0.612, 8.947], [5.041, 6.431, 7.426], [4.871, 2.036, 11.826], [3.737, 4.37, 6.588], [5.388, 8.56, 13.315], [5.783, 1.675, 6.017], [3.136, 2.977, 6.023], [5.45, 4.559, 11.946], [4.432, 2.27, 5.29], [0.208, 0.58, 16.326], [7.929, 3.869, 6.361], [2.341, 4.531, 9.962], [2.093, 1.415, 10.297], [6.676, 9.743, 7.975], [6.801, 7.912, 6.232], [5.627, 1.62, 7.652], [6.175, 0.134, 5.575], [4.862, 7.276, 12.359], [0.434, 5.36, 6.975], [0.163, 8.031, 6.282], [10.256, 8.51, 9.504], [0.555, 9.203, 10.682], [5.797, 3.018, 14.508], [4.645, 8.493, 14.709], [0.928, 6.899, 7.188], [2.892, 5.455, 8.765], [7.207, 5.324, 6.25], [4.72, 0.509, 11.338], [7.265, 2.433, 14.223], [0.745, 4.42, 9.753], [8.592, 3.231, 14.699], [9.146, 4.376, 16.236], [1.753, -0.074, 21.556], [10.497, 8.031, 23.566], [9.113, 8.748, 18.271], [6.857, 7.985, 17.968], [3.5, 1.342, 22.039], [5.028, 9.094, 18.013], [8.567, 1.265, 17.858], [7.002, -0.027, 23.511], [10.314, 1.117, 19.781], [10.498, 6.591, 22.042], [1.658, 8.056, 13.457], [1.978, 0.87, 17.971], [8.636, 5.276, 19.435], [5.249, 7.706, 21.752], [6.981, 9.224, 19.584], [10.576, 1.988, 17.986], [7.162, 3.884, 16.77], [5.25, 9.179, 23.141], [8.761, 5.177, 21.557], [3.5, -0.027, 23.512], [8.746, 7.703, 21.755], [3.377, 2.367, 18.363], [3.764, 1.2, 19.93], [1.242, 6.238, 17.547], [6.996, 8.032, 23.569], [5.249, 2.457, 21.749], [7.001, 5.222, 23.511], [5.25, 3.928, 23.14], [1.688, 5.431, 19.27], [10.36, 4.754, 12.242], [10.502, 5.222, 23.516], [3.5, 5.224, 23.514], [3.5, 8.033, 23.567], [8.761, -0.074, 21.557], [1.752, 5.176, 21.557], [10.502, -0.029, 23.514], [8.204, 9.643, 14.666], [9.391, 3.725, 18.293], [8.75, 2.454, 21.754], [7.044, 6.564, 19.86], [8.556, 6.239, 17.619], [1.725, 2.251, 14.283], [1.749, 7.704, 21.756], [0.541, 3.39, 16.341], [10.164, 7.503, 16.982], [3.498, 6.593, 22.041], [6.997, 6.593, 22.042], [1.75, 9.178, 23.142], [4.731, 3.855, 18.35], [7.005, 4.023, 19.599], [1.296, 8.765, 17.204], [5.254, -0.07, 21.556], [10.502, 2.782, 23.564], [8.75, 9.177, 23.141], [6.998, 2.783, 23.565], [1.752, 2.454, 21.752], [1.752, 3.928, 23.141], [8.688, -0.134, 19.416], [3.502, 2.782, 23.566], [9.787, 8.512, 15.207], [5.346, 5.409, 19.391], [6.999, 1.344, 22.041], [10.435, 6.165, 19.914], [9.438, -0.061, 13.215], [8.753, 3.928, 23.141], [5.328, -0.051, 19.431], [7.001, 1.196, 19.904], [6.988, 2.559, 18.237], [10.501, 1.341, 22.04], [5.251, 5.178, 21.555], [1.736, 3.446, 18.869], [5.37, 1.33, 17.819], [1.126, 0.03, 13.775], [7.146, 9.005, 16.289], [2.483, 4.722, 14.791], [6.342, 5.892, 14.018], [5.115, 4.69, 15.778], [5.606, 6.378, 17.632], [3.486, 6.169, 19.819], [9.504, 0.603, 11.147], [10.195, 6.858, 13.522], [2.568, 7.634, 11.545], [1.904, 3.789, 12.744], [5.13, -0.171, 16.03], [2.669, 5.338, 11.295], [3.222, 2.844, 16.387], [9.951, 5.96, 15.459], [2.688, 7.741, 15.504]]}, "run_times": ["melt and quench of 2 cells with the learned potential PET-MAD, 64 runs (161 atoms): 1,942 to 5,912 s each on 4 vCPUs (AMD EPYC, Intel Xeon).", "r²SCAN relaxation, 128 runs (161 atoms): 113 to 760 s each on 16 vCPUs (AMD EPYC, Intel Xeon).", "HSE06 single point, 4 runs (161 atoms): 579 to 783 s each on 16 vCPUs (AMD EPYC, Intel Xeon)."]}